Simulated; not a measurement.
{"formula": "Pt7GaGe2", "space_group": "I4/mmm", "property": "orbital make-up of the electronic states", "method": {"name": "r²SCAN, with Löwdin's projections of the states", "program": "our DFT code", "known_error": "In our tests on 61 crystals, our DFT code and VASP agreed within 0.05 eV on a centre and 1 point on a share nine times in ten, but another choice of orbitals often changes a share by 10 to 60% of itself, and typically moves a centre by 0.1 eV, or by 0.3 for an early metal's d and 0.7 for a metal's p."}, "notes": ["Our DFT code projects the states on free atoms' orbitals, made orthogonal by Löwdin's method, and our own script averages over energy, so counts and shares are approximate.", "A shell's centre is the mean energy of the middle 80% of its filled states, over all its element's atoms, and its marks are the means around their 10% and 90% points. Its count includes its share of the bonds, so a formally empty shell has one too.", "Energies are from the Fermi level, and states are counted down to −12 eV, or −17 for Ga 4s, Ga 4p, Ge 4s and Ge 4p. A shell may have gaps between its marks, so its centre is a mean and needn't be a level. Weight in a distant band can pull a mark far out, and the centre too.", "Densities of states are of both spins, and are converged to about 5%, except beside narrow peaks and in dips. Those at the Fermi level are averaged over about 0.1 eV, so beside a steep edge they take in its tail.", "The rest of the states lies in shells that aren't named, such as most elements' outer s, or in no orbital, as between the atoms. Most metals' empty p shells aren't projected on, so their neighbours' counts and shares take in part of that weight.", "These states are calculated without spin–orbit coupling, which would split Pt 5d."], "structure": {"cell": {"a": 3.995, "c": 19.944}, "sites": [["Pt", "2a", 0, 0, 0], ["Pt", "4d", 0, 0.5, 0.25], ["Pt", "8g", 0, 0.5, 0.0966], ["Ga", "2b", 0, 0, 0.5], ["Ge", "4e", 0, 0, 0.1725]], "relaxed_in": "r²SCAN", "starting_structure": "a calculated one from the Alexandria database"}, "values": {"filled_shells": {"Pt 5d": {"electrons_per_atom": 9.0, "centre_eV": -3.51, "lower_mark_eV": -6.0, "upper_mark_eV": -1.3}, "Ga 4s": {"electrons_per_atom": 1.2, "centre_eV": -7.39, "lower_mark_eV": -9.3, "upper_mark_eV": -1.2}, "Ga 4p": {"electrons_per_atom": 2.1, "centre_eV": -4.8, "lower_mark_eV": -7.5, "upper_mark_eV": -1.5}, "Ge 4s": {"electrons_per_atom": 1.4, "centre_eV": -10.28, "lower_mark_eV": -11.7, "upper_mark_eV": -3.4}, "Ge 4p": {"electrons_per_atom": 2.8, "centre_eV": -5.15, "lower_mark_eV": -7.4, "upper_mark_eV": -1.3}}, "states_at_the_fermi_level_per_eV_per_atom": 0.41, "mean_states_per_eV_per_atom_in_ranges_from_the_fermi_level": {"−1.5 to 0 eV": 0.6, "−0.3 to 0 eV": 0.46, "0 to 0.3 eV": 0.32, "0 to 1.5 eV": 0.32}, "shares_at_the_fermi_level_percent": {"Pt 5d": 63, "Ge 4p": 12, "Ga 4p": 5, "Ge 4s": 3, "Ga 4s": 1, "the rest": 15}, "states_at_the_fermi_level_per_eV_per_atom_of_its_element": {"Pt 5d": 0.37, "Ga 4s": 0.053, "Ga 4p": 0.19, "Ge 4s": 0.066, "Ge 4p": 0.26}}, "ground_state": {"method": "r²SCAN", "program": "our DFT code", "energy_above_hull_meV_per_atom": 28, "magnetic_order": "none"}, "notes_on_the_results": {"notes": ["Within 1.5 eV of the Fermi level the density of states, per eV and atom and averaged over about 0.1 eV, is highest (1.08) at the lower end of that range. Within 1.5 eV of the Fermi level it is lowest (0.21) at +0.70 eV."]}, "run_times": {"this_property": ["Our DFT code, r²SCAN single point with density of states (10 atoms, 9×9×9 k-mesh, 17×17×17 k-mesh for the density of states): 34 s on 16 vCPUs (AMD EPYC)."]}}